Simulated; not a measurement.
{"formula": "Sr2NiAu", "space_group": "Amm2", "property": "Mössbauer parameters", "of": {"nucleus": "197Au"}, "method": {"name": "r²SCAN", "program": "dft", "known_error": "Those of linear gold(I) were 11 to 38% too small, and those of square-planar gold(III) up to 1.9 mm/s off, most of all where the measured one is near zero."}, "notes": ["Spin–orbit coupling is left out, which can move the gradients at and beside Au. In our tests it moved some heavy elements' by next to nothing, and Bi's in Bi₂Se₃ by over half.", "Where the asymmetry is near 1, the signs and Vzz's axis say little.", "The line was fitted to shifts from −1.47 to +2.45 mm/s, so one outside that range may be further off."], "structure": {"cell": {"a": 4.431, "b": 4.41, "c": 11.332}, "sites": [["Sr", "2a", 0, 0, 0], ["Sr", "2b", 0.5, 0, 0.2824], ["Ni", "2a", 0, 0, 0.6959], ["Au", "2b", 0.5, 0, 0.5793]], "relaxed_in": "r²SCAN", "starting_structure": "a calculated one from the Alexandria database"}, "values": {"sites": {"Au": {"isomer_shift_mm_per_s": null, "quadrupole_splitting_mm_per_s": 2.08, "Vzz_1e21_V_per_m2": 17.7, "asymmetry": 0.83, "Vzz_axis": "along b"}}}, "ground_state": {"method": "r²SCAN", "program": "dft", "energy_above_hull_meV_per_atom": 86, "magnetic_order": "none"}, "notes_on_the_results": {"notes": ["The parameters are for atoms at rest. Velocities are for the γ ray of 77.3 keV. The splitting has the sign of eQVzz, for the ground level's tabulated quadrupole moment Q of +547 mb (Stone, IAEA, INDC(NDS)-0833, 2021).", "At Au the isomer shift comes out as +6.92 mm/s.", "By Löwdin's projections in the DFT code, Au's d orbitals hold 9.67 electrons, and dxy + dx²−y² − (dxz + dyz)/2 − dz² is −0.01, with z along the axis of Vzz. These counts move charge from anions to cations, so they compare only between sites with like neighbours, and to about 0.03 electron. A positive imbalance makes Vzz more positive, but uneven p orbitals, which aren't counted, often outweigh it.", "The isomer shift is against a source in Pt, from the density at the nucleus by a straight line that is fitted to the measured shifts of 12 sites. It misses those by nearly a fifth of their range, so the shift isn't given as a value."]}, "run_times": {"this_property": ["r²SCAN single point with electric field gradients (4 atoms, 9,600 k-points): 2.3 min on 4 vCPUs (Intel Xeon).", "r²SCAN single point with electric field gradients on a coarser k-mesh as a check (4 atoms, 3,900 k-points): 2.4 min on 4 vCPUs (Intel Xeon).", "r²SCAN single point (4 atoms, 1,944 k-points): 2.0 min on 4 vCPUs (Intel Xeon).", "Together these used 27 vCPU-minutes."]}}